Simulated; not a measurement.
{"film": "amorphous In–Ga–Zn oxide (In:Ga:Zn = 1:1:2)", "defect": "one N in place of an O", "series": "N atoms in place of O in amorphous In–Ga–Zn oxide (In:Ga:Zn = 1:1:2), from site to site", "method": "Plane-wave PAW DFT in our DFT code, at the one k-point (¼, ¼, ¼) and at the film's own fixed lattice. r²SCAN found the structures, with the middle of a smooth cutoff at 330 eV in the searches and then at 540 eV. HSE06, DD-PBE0 and HISS are single points at those structures, at 510 eV. DD-PBE0 has 1/ε∞ = 0.28 of exact exchange, by the film's calculated ε∞, and HISS is a double range-separated hybrid. An even number of electrons was relaxed without spin, and then tested for a lower magnetic state in r²SCAN, but not in the hybrids. \"HSE06, relaxed\" is no single point, but has each structure converged again in HSE06. At each charge DFT relaxed starting structures about the site. Where a first round of those gave a form of the wanted sort, with an even number of electrons, a learned potential proposed more. The lowest form of that sort was taken, which needn't be the lowest in the cell. Where hops were searched, it then settled, step by step, into any lower minimum that it reaches with its charge kept, either over less than 0.2 eV or, if that minimum is no hop away, by a way no higher than its lowest hop. The film wasn't annealed about it. At −1 it's the ion N³⁻ at the chosen O's site, or within 2.5 Å of it. At 0 that N has one hole, and at +1 it's bonded to a neighbouring O, wherever the two then lie. A lone N with two holes, or one that is bonded to several O, wasn't searched. A single hole counts as trapped if two atoms have at least 0.45 of its spin in r²SCAN, by Hirshfeld's moments. r²SCAN tends to spread a hole, and to distort the film too little about it. It may find none where a hybrid would, and the hybrids' single points may bind one too weakly. That, or a missed form, would make the correlation energy U too low. A formation energy has the Fermi level at the same method's conduction edge, counts N from ½N₂ and O from ½O₂ at rest, and has Kumagai and Oba's correction for a charge's images. A level (q/q′) is the Fermi level at which those charges' lowest forms tie. Unless they say otherwise, levels are counted from the same method's conduction edge in the perfect cell, with its atoms at rest, so a positive one is in the band. The valence edge is that cell's highest filled level, and a level under it means that the holes would rather be in the band. Two charges' forms may lie at different places, and what is calculated from both then includes the energy of that move. The edges are from a 2×2×2 mesh through Γ. Electrons that spread over more than a quarter of the atoms are the band's, and give no value. Atoms' charges and spins, lengths and harmonic wavenumbers are r²SCAN's, the last with all but the defect's own atoms held. A free energy adds the ideal gases, those atoms' modes and an O₂'s spin states, less the chosen O's three modes for each O of the film that those atoms include or replace, and no other change in the film's vibrations or edges. To see whether the glass itself had relaxed, each of r²SCAN's forms was undone and relaxed, which can miss a gain. A form one hop away wasn't, and may include one. It's the end of a hop that was recorded, and others may end lower. In, Ga and Zn count as bonded to O, F or N within 2.65, 2.35 and 2.5 Å, and to Cl within 0.35 more. Two anions are bonded within 2.1 Å, or 2.3 with Cl. A metal's count of O leaves out an added O₂. Its bond to O is broken or made if it passes that length by 0.15 Å on both sides. Coordinates are in Å from the middle of the defect's anions, or from the O that has most of a lone hole, as are a form's distances to the chosen site and to other forms. The film's change leaves out any atom that is added or taken out, with its bonds.", "film's_making": "The film is modelled by 8 cubic, periodic and stoichiometric cells of 162 atoms, with no surface and no hydrogen of their own. A learned potential cooled each from a melt, at 30 K/ps from 1,900 to 700 K, at no pressure. Most compositions were cooled more slowly, but those like this one then tend to crystallise. r²SCAN relaxed the cells to zero pressure, though a cube keeps a shear stress of about 1 GPa, and aged them: it put a vacancy (neutral, and +2) or a proton at each O, or a hydride beside each metal atom, relaxed, undid that and relaxed again, and kept any form that was over 0.04 eV lower with no O–O or metal–metal bond. A wider search can still find lower ones. A sputtered or ALD film isn't made so, and its structure may differ.", "known_errors": "At 30 sites of ten such defects in three compositions, r²SCAN's search was repeated with up to twice the starts and other random shakes. Of their 55 forms, 51 kept their energy within 0.05 eV. The other four differed by 0.3 to 0.5 eV (20 to 35% of r²SCAN's mean gap), two each way, so a search can miss a lower form. In cells four times as large, relaxed again in r²SCAN at the lower cutoff and with no new search, 55 formation energies moved by 0.13 eV, and 39 levels by 0.12 (root mean squares; both about 9% of that gap). Those of charged added O, of two holes and of two trapped electrons moved by up to 0.5. At the same structures, 16 r²SCAN levels differed in VASP by 0.04 eV, and 47 formation energies by 0.08 (root mean squares; 3 and 6% of that gap). From each method's conduction edge, 27 two-electron levels of added O, and of N, F or Cl in an O's place, lay on average 0.60 eV higher in r²SCAN than in the RPA with G₀W₀'s edge, and 0.42 higher in HSE06 (20 and 14% of G₀W₀'s gap). DD-PBE0's and HISS's differed from the RPA's by 2 and 4% of it (root mean squares).", "lab_check": "No energy or level of this defect in an amorphous film was compared with a measurement, so those and their trends with composition are unchecked. In crystals, the enthalpies of making Zn₃N₂, GaN and InN from their metals' oxides and N₂, with O₂ given off, were compared with measured ones, at 298 K and with r²SCAN's harmonic modes. HSE06's were 8% too low (0.39 eV for each N; a root mean square), which misses our bar of 0.2 eV, DD-PBE0's 8%, r²SCAN's 6% and HISS's 3%. HSE06's changes between metals were off by 22% of the measured changes, within our bar of 50%. In crystalline ZnO, the (0/−1) level's depth under the conduction edge was compared with a measured optical threshold. HSE06's was 45% too shallow (0.95 eV), which misses our bar of 0.3 eV, r²SCAN's 72%, DD-PBE0's 30% and HISS's 27%, though a threshold can overstate a level's depth. There HSE06 puts most of the neutral form's hole on N, as is observed. The level's change between oxides is unchecked. HSE06's gap of amorphous InGaZnO₄ is 21% under measured ones, and DD-PBE0's and HISS's are 8 to 9% over.", "cell": {"atoms": "In18 Ga18 Zn36 O90", "side_Å": 12.73, "film's_density_g/cm³": 5.67}, "site": "cell 8, site 79 (Ga2Zn), an O that was chosen at random, apart from its cell's others", "that_O_in_the_perfect_film": {"its_metals_(and_how_many_O_each_has)": "Ga at 1.86 Å (4 O), Ga at 1.88 Å (4 O), Zn at 1.99 Å (4 O)", "Bader_charge_e": -1.32, "electron's_potential_energy_over_the_mean_at_O_eV": -0.26, "atoms_within_3.5_Å_of_it_xyz": "O 0.00 0.00 0.00; Ga 1.30 1.32 -0.13; Ga -0.47 -1.09 -1.46; Zn -1.00 -0.26 1.69; O 0.70 -0.29 -2.73; O 0.19 -2.75 -1.09; O 0.74 2.55 -1.35; O 2.91 0.64 -0.73; O 0.21 0.29 3.05; O -2.59 0.99 1.48; O -2.32 -1.28 -1.70; O -2.02 -1.87 1.59; Zn 2.40 -0.88 -1.94; O 1.90 2.25 1.36; Zn 1.48 -2.94 0.39"}, "cell's_gap_eV": {"r²SCAN": 1.32, "HSE06": 2.43, "DD-PBE0": 3.41, "HISS": 3.34, "HSE06, relaxed": 2.46}, "calculated_static_permittivity_in_the_correction": 11.5, "charges": [{"charge": "+1", "starting_structures": "33, of which 2 shared their charge with a band, or had no bond to hold it", "it_is": "N bonded to an O", "bonds": ["O–N at 1.501 Å"], "its_anions": [{"atom": "O", "its_metals_(and_how_many_O_each_has)": "In at 2.17 Å (5 O)", "Bader_charge_e": -0.84}, {"atom": "N", "its_metals_(and_how_many_O_each_has)": "Ga at 1.94 Å (3 O), Ga at 1.95 Å (3 O), Zn at 1.97 Å (3 O)", "Bader_charge_e": -0.96}], "from_the_chosen_site_Å": 0.94, "film's_change": {"furthest_move": "O by 1.93 Å", "move_over_0.5_Å": "5 O, 3 Zn, 1 Ga and 1 In", "bonds_broken": "1 In–O, 2 Ga–O and 2 Zn–O", "bonds_made": "2 In–O, 1 Ga–O and 2 Zn–O"}, "atoms_within_3.5_Å_xyz": "O -0.62 0.42 -0.04; N 0.62 -0.42 0.04; Zn 0.32 -1.19 1.82; Ga 2.02 0.91 -0.08; Ga 0.39 -1.61 -1.49; In -2.48 -0.13 -0.99; O -1.44 -1.86 -1.76; O 1.58 2.19 -1.30; O 1.56 -0.70 -2.71; O -1.24 -2.28 1.96; O -2.55 1.96 -0.75; O 1.05 -0.17 3.24; O 2.59 1.87 1.41", "its_own_atoms'_wavenumbers_cm⁻¹": [813, 645, 601, 386, 286, 150], "highest_filled_Kohn–Sham_level,_where_it's_over_the_valence_edge_and_lies_at_the_defect,_from_the_conduction_edge_eV": {"r²SCAN": -0.73, "HSE06": -1.81, "DD-PBE0": -2.79, "HISS": -2.73, "HSE06, relaxed": -1.74}, "formation_energy_eV": {"r²SCAN": 5.9, "HSE06": 6.08, "DD-PBE0": 6.53, "HISS": 6.69, "HSE06, relaxed": 6.1}, "of_which_the_images'_correction_in_r²SCAN_eV": 0.09, "to_add_for_a_free_energy_eV": {"against": "1 bar of N₂ and 0.2 bar of O₂"}}, {"charge": "0", "starting_structures": "8, of which 1 shared their charge with a band, or had no bond to hold it and 5 spread the hole over many atoms", "its_anions": [{"atom": "N", "its_metals_(and_how_many_O_each_has)": "Ga at 1.91 Å (3 O), Ga at 1.94 Å (3 O), Zn at 1.96 Å (3 O)", "Bader_charge_e": -1.17, "spin": 0.78}], "atoms_with_at_least_0.1_of_the_hole's_spin": [{"atom": "N", "its_metals_(and_how_many_O_each_has)": "Ga at 1.91 Å (3 O), Ga at 1.94 Å (3 O), Zn at 1.96 Å (3 O)", "Bader_charge_e": -1.17, "spin": 0.78, "is_the_defect's_own_atom": true}], "from_the_chosen_site_Å": 0.07, "film's_change": {"furthest_move": "O by 0.12 Å"}, "atoms_within_3.5_Å_xyz": "N 0.00 0.00 0.00; Ga 1.39 1.30 -0.12; Ga -0.43 -1.13 -1.51; Zn -0.97 -0.28 1.69; O 0.76 -0.33 -2.78; O 0.82 2.52 -1.35; O 0.25 -2.77 -1.12; O 0.25 0.25 3.08; O -2.56 0.96 1.50; O 2.99 0.61 -0.75; O -2.29 -1.34 -1.73; O -1.98 -1.90 1.70; Zn 2.45 -0.90 -1.95; O 1.99 2.23 1.37; Zn 1.54 -2.99 0.36", "formation_energy_eV": {"r²SCAN": 4.4, "HSE06": 4.49, "DD-PBE0": 4.49, "HISS": 4.53, "HSE06, relaxed": 4.48}}, {"charge": "−1", "starting_structures": "23", "it_is": "a nitride ion", "its_anions": [{"atom": "N", "its_metals_(and_how_many_O_each_has)": "Ga at 1.91 Å (3 O), Ga at 1.92 Å (3 O), Zn at 1.98 Å (3 O), Zn at 2.02 Å (3 O)", "Bader_charge_e": -1.59}], "from_the_chosen_site_Å": 0.52, "film's_change": {"furthest_move": "Zn by 0.94 Å", "move_over_0.5_Å": "1 Zn and 1 O", "bonds_broken": "3 Zn–O", "bonds_made": "2 Zn–O"}, "atoms_within_3.5_Å_xyz": "N 0.00 0.00 0.00; Ga 1.04 1.60 -0.15; Ga -0.69 -0.71 -1.65; Zn -1.24 0.16 1.53; Zn 1.10 -1.59 0.57; O 0.48 0.20 -2.86; Zn 2.15 -0.38 -2.03; O 2.72 1.12 -0.82; O -0.12 0.75 3.02; O -0.17 -2.46 -1.98; O 0.40 2.87 -1.31; O -2.58 -0.88 -1.71; O -2.31 -1.43 1.73; O 2.57 -1.81 -0.77; O 0.25 -2.55 2.06; O 1.66 2.60 1.31; O -2.84 1.42 1.43", "its_own_atoms'_wavenumbers_cm⁻¹": [640, 601, 471], "formation_energy_eV": {"r²SCAN": 3.88, "HSE06": 3.69, "DD-PBE0": 3.32, "HISS": 3.58, "HSE06, relaxed": 3.67}, "of_which_the_images'_correction_in_r²SCAN_eV": 0.11, "to_add_for_a_free_energy_eV": {"against": "1 bar of N₂ and 0.2 bar of O₂", "100 °C": -0.04}}], "between_the_charges'_forms_in_r²SCAN_Å": {"+1 and 0": 0.9, "+1 and −1": 1.4, "0 and −1": 0.6}, "levels_from_the_conduction_edge_eV": {"(+1/−1)": {"r²SCAN": -1.01, "HSE06": -1.19, "DD-PBE0": -1.61, "HISS": -1.56, "HSE06, relaxed": -1.22}, "(+1/0)": {"r²SCAN": -1.51, "HSE06": -1.59, "DD-PBE0": -2.04, "HISS": -2.16, "HSE06, relaxed": -1.62}, "(0/−1)": {"r²SCAN": -0.52, "HSE06": -0.79, "DD-PBE0": -1.17, "HISS": -0.96, "HSE06, relaxed": -0.82}}, "those_levels_over_the_valence_edge_eV": {"(+1/−1)": {"r²SCAN": 0.31, "HSE06": 1.24, "DD-PBE0": 1.81, "HISS": 1.78, "HSE06, relaxed": 1.24}, "(+1/0)": {"r²SCAN": -0.19, "HSE06": 0.84, "DD-PBE0": 1.37, "HISS": 1.18, "HSE06, relaxed": 0.84}, "(0/−1)": {"r²SCAN": 0.81, "HSE06": 1.64, "DD-PBE0": 2.24, "HISS": 2.38, "HSE06, relaxed": 1.64}}, "correlation_energy_U,_the_second_electron's_level_less_the_first's_eV": {"r²SCAN": 0.99, "HSE06": 0.8, "DD-PBE0": 0.87, "HISS": 1.2, "HSE06, relaxed": 0.8}, "stablest_of_these_charges_at_the_conduction_edge,_before_any_hop": {"r²SCAN": "−1", "HSE06": "−1", "DD-PBE0": "−1", "HISS": "−1", "HSE06, relaxed": "−1"}, "those_methods_agree_on_it": true, "formation_energy_of_this_site's_bare_vacancy,_before_any_settling_elsewhere,_by_charge_eV": {"+2": {"r²SCAN": 3.99, "HSE06": 4.38, "DD-PBE0": 5.27, "HISS": 5.51, "HSE06, relaxed": 4.43}, "0": {"r²SCAN": 3.83, "HSE06": 3.69, "DD-PBE0": 3.74, "HISS": 4.01, "HSE06, relaxed": 3.69}}, "energy_of_filling_it_from_½N₂,_with_electrons_at_the_conduction_edge_eV": {"from charge 0 to −1": {"r²SCAN": 0.05, "HSE06": 0.0, "DD-PBE0": -0.42, "HISS": -0.44, "HSE06, relaxed": -0.03}, "from charge +2 to −1": {"r²SCAN": -0.11, "HSE06": -0.68, "DD-PBE0": -1.95, "HISS": -1.94, "HSE06, relaxed": -0.77}}, "notes": ["At charge +1, the film doesn't go back once the defect is undone, but in r²SCAN stays 0.06 eV over where it began.", "In r²SCAN the level (+1/0) is under the valence edge, so that charge's holes would rather be in the band."], "note_on_the_runs": "A run of rough relaxations has up to four, with the time of all and the steps of the longest.", "run_times": ["rough r²SCAN relaxations of a search, in our DFT code, 33 runs (162 atoms): 66 to 2,240 s each on 4 vCPUs (AMD EPYC, Intel Xeon).", "relaxations with a learned potential, and not DFT, 2 runs (162 atoms): 5 to 6 s each on one shared H100.", "r²SCAN relaxation and single point, in our DFT code, 5 runs (162 atoms): 159 to 515 s each on 8 vCPUs (AMD EPYC, Intel Xeon).", "single points in HSE06, DD-PBE0, HISS, with the search for lower states, in our DFT code, 3 runs (162 atoms): 66 to 131 s each on one H100.", "HSE06 relaxation and single point, in our DFT code, 3 runs (162 atoms): 29 to 42 s each on one H100.", "r²SCAN force constants by finite differences, in our DFT code, 3 runs (162 atoms): 339 to 1,496 s each on 8 vCPUs (Intel Xeon).", "the molecule N₂ in each method, with its modes, in our DFT code (2 atoms): 185 s on 8 vCPUs (Intel Xeon).", "the molecule O₂ in each method, in our DFT code (2 atoms): 54 s on one H200.", "rough r²SCAN relaxations of a search, in our DFT code (162 atoms): 45 s on 8 vCPUs (AMD EPYC).", "single points in HSE06, DD-PBE0, HISS, with the search for lower states, in our DFT code (162 atoms): 41 s on one H200.", "HSE06 relaxation and single point, in our DFT code (162 atoms): 23 s on one H200.", "single points in r²SCAN, HSE06, DD-PBE0, HISS, with the search for lower states, in our DFT code (162 atoms): 154 s on one H200.", "single points in HSE06, with the search for lower states, in our DFT code (162 atoms): 38 s on one H200."]}